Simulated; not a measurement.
{"series": "Exchange of dmpd in Ru(EtCp)(dmpd) with a co-reactant, in the gas", "what_changes": "the co-reactant", "about": "These values are gathered from the members' own records, and the series may have further members that aren't given here. A pair of members is compared in the methods that have both. The methods disagree on it if two put it in opposite orders, each by more than any stated margin, and it's otherwise too close to tell if one is within that margin. Signs are counted likewise. A percentage is null where the mean size is within the margin. Agreement between methods doesn't show that they're right.", "quantities": [{"quantity": "the reaction's enthalpy at 298 K, in kJ/mol", "methods_and_checks": ["Single points, in Gaussian bases, on PBE0-D3(BJ) structures, with shared vibrational and spin–orbit terms. CCSD(T) is in a triple-zeta basis, with MP2's correction to quadruple zeta. A member may never have been made. The check that follows covers only the members that are marked as within it. On 30 measured exchange enthalpies (nearly all the mean, per ligand, of replacing all of a centre's halides, methyls or hydrides with HF or water), ωB97M-V is off by a mean of 5 kJ/mol (11%), and passes the marks that were set beforehand."], "members": [{"member": "H2, which leaves H on the centre and gives H–dmpd", "note": "ωB97M-V's reaction energy is 26 kJ/mol below CCSD(T)'s 288 (both electronic), so the main value is unsure.", "ωB97M-V": 268.9, "PBE0-D3(BJ)": 274.0, "r²SCAN-D4": 281.4, "ωB97M(2)": 310.0, "CCSD(T)": 294.8}, {"member": "HF, which leaves F on the centre and gives H–dmpd", "note": "ωB97M-V's reaction energy is 26 kJ/mol below CCSD(T)'s 186 (both electronic), so the main value is unsure.", "ωB97M-V": 161.2, "PBE0-D3(BJ)": 170.3, "r²SCAN-D4": 157.6, "ωB97M(2)": 195.1, "CCSD(T)": 187.0}, {"member": "NH3, which leaves NH2 on the centre and gives H–dmpd", "ωB97M-V": 212.1, "PBE0-D3(BJ)": 214.5, "r²SCAN-D4": 211.1, "ωB97M(2)": 242.8, "CCSD(T)": 228.6}, {"member": "H2O, which leaves OH on the centre and gives H–dmpd", "ωB97M-V": 184.1, "PBE0-D3(BJ)": 189.6, "r²SCAN-D4": 179.1, "ωB97M(2)": 213.9, "CCSD(T)": 203.8}], "agreement": {"margin": 4.0, "all methods": {"on_each_member's_sign": {"agree": 4, "disagree": 0}, "on_each_pair's_order": {"agree": 6, "disagree": 0}}, "PBE0-D3(BJ) against ωB97M-V": {"on_each_member's_sign": {"agree": 4, "disagree": 0}, "on_each_pair's_order": {"agree": 6, "disagree": 0}, "mean_difference": 5.53, "mean_absolute_difference_as_percent_of_the_mean_size": 2.7, "mean_absolute_difference_in_changes_between_members_as_percent_of_their_mean_size": 5.8}, "r²SCAN-D4 against ωB97M-V": {"on_each_member's_sign": {"agree": 4, "disagree": 0}, "on_each_pair's_order": {"agree": 6, "disagree": 0}, "mean_difference": 0.725, "mean_absolute_difference_as_percent_of_the_mean_size": 2.7, "mean_absolute_difference_in_changes_between_members_as_percent_of_their_mean_size": 15.7}, "ωB97M(2) against ωB97M-V": {"on_each_member's_sign": {"agree": 4, "disagree": 0}, "on_each_pair's_order": {"agree": 6, "disagree": 0}, "mean_difference": 33.9, "mean_absolute_difference_as_percent_of_the_mean_size": 16.4, "mean_absolute_difference_in_changes_between_members_as_percent_of_their_mean_size": 10.6}, "CCSD(T) against ωB97M-V": {"on_each_member's_sign": {"agree": 4, "disagree": 0}, "on_each_pair's_order": {"agree": 6, "disagree": 0}, "mean_difference": 22.0, "mean_absolute_difference_as_percent_of_the_mean_size": 10.6, "mean_absolute_difference_in_changes_between_members_as_percent_of_their_mean_size": 9.8}}}, {"quantity": "the saddle point's enthalpy over the separate reactants at 298 K, in kJ/mol", "methods_and_checks": ["Single points, in Gaussian bases, on PBE0-D3(BJ) structures, with shared vibrational and spin–orbit terms. CCSD(T) is in a triple-zeta basis, with MP2's correction to quadruple zeta. A member may never have been made. The check that follows covers only the members that are marked as within it. A check on 9 measured activation energies (of β-hydride elimination from alkyls of B, Al and Ga, and of the decay of SiH4, Si2H6 and GeH4) missed its marks, as only 5 gave a saddle in PBE0. With ωB97M-V added for such saddles, 9 of the same cases give one, and ωB97M-V is off by a mean of 10 kJ/mol (6.3%), and most on Si2H6, whose saddle lies under its products. Its changes between like molecules are 83% off, and too few are clear for a verdict. Any complex of the two reactants isn't calculated here. Where a Lewis acid meets a base such as NH3 or H2O, the barrier from their complex can be higher by 100 kJ/mol or more."], "members": [{"member": "H2, which leaves H on the centre and gives H–dmpd", "note": "In enthalpy the saddle lies below the separate products, so parting those takes more than this barrier. Oxidative addition followed by reductive elimination, a common path on a centre with d electrons to spare, wasn't searched. ωB97M-V's reaction energy is 26 kJ/mol below CCSD(T)'s 288 (both electronic), so the main value is unsure.", "ωB97M-V": 192.5, "PBE0-D3(BJ)": 170.4, "r²SCAN-D4": 163.8, "ωB97M(2)": 200.0, "CCSD(T)": 201.0}, {"member": "HF, which leaves F on the centre and gives H–dmpd", "note": "In enthalpy the saddle lies below the separate products, so parting those takes more than this barrier. ωB97M-V's reaction energy is 26 kJ/mol below CCSD(T)'s 186 (both electronic), so the main value is unsure.", "ωB97M-V": 71.5, "PBE0-D3(BJ)": 66.1, "r²SCAN-D4": 42.4, "ωB97M(2)": 85.1, "CCSD(T)": 90.1}, {"member": "NH3, which leaves NH2 on the centre and gives H–dmpd", "note": "In enthalpy the saddle lies below the separate products, so parting those takes more than this barrier.", "ωB97M-V": 109.5, "PBE0-D3(BJ)": 87.5, "r²SCAN-D4": 70.3, "ωB97M(2)": 107.9, "CCSD(T)": 106.5}, {"member": "H2O, which leaves OH on the centre and gives H–dmpd", "note": "In enthalpy the saddle lies below the separate products, so parting those takes more than this barrier.", "ωB97M-V": 94.0, "PBE0-D3(BJ)": 80.7, "r²SCAN-D4": 57.1, "ωB97M(2)": 96.8, "CCSD(T)": 99.8}], "agreement": {"margin": 4.0, "all methods": {"on_each_member's_sign": {"agree": 4, "disagree": 0}, "on_each_pair's_order": {"agree": 6, "disagree": 0}}, "PBE0-D3(BJ) against ωB97M-V": {"on_each_member's_sign": {"agree": 4, "disagree": 0}, "on_each_pair's_order": {"agree": 6, "disagree": 0}, "mean_difference": -15.7, "mean_absolute_difference_as_percent_of_the_mean_size": 13.4, "mean_absolute_difference_in_changes_between_members_as_percent_of_their_mean_size": 15.5}, "r²SCAN-D4 against ωB97M-V": {"on_each_member's_sign": {"agree": 4, "disagree": 0}, "on_each_pair's_order": {"agree": 6, "disagree": 0}, "mean_difference": -33.5, "mean_absolute_difference_as_percent_of_the_mean_size": 28.6, "mean_absolute_difference_in_changes_between_members_as_percent_of_their_mean_size": 10.4}, "ωB97M(2) against ωB97M-V": {"on_each_member's_sign": {"agree": 4, "disagree": 0}, "on_each_pair's_order": {"agree": 6, "disagree": 0}, "mean_difference": 5.57, "mean_absolute_difference_as_percent_of_the_mean_size": 5.5, "mean_absolute_difference_in_changes_between_members_as_percent_of_their_mean_size": 13.3}, "CCSD(T) against ωB97M-V": {"on_each_member's_sign": {"agree": 4, "disagree": 0}, "on_each_pair's_order": {"agree": 6, "disagree": 0}, "mean_difference": 7.47, "mean_absolute_difference_as_percent_of_the_mean_size": 7.7, "mean_absolute_difference_in_changes_between_members_as_percent_of_their_mean_size": 17.8}}}]}